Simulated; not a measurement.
{"formula": "Ba3Fe2Ge4O14", "space_group": "C2", "property": "surface energy and band edges", "of": {"face": "(1 1 0)", "terminations": ["O, with Ba at 0.71 Å beneath it as cut", "O, with Ba at 0.91 Å beneath it as cut"]}, "method": {"name": "r²SCAN+U (U = 2.5 eV on Fe) on a slab", "program": "dft"}, "notes": ["The cut isn't flat, but goes round some atoms.", "The cut breaks 13.3 Ba–O (2.73 to 3.18 Å), 2.2 Fe–O (1.98 Å) and 2.2 Ge–O (1.82 Å) bonds per nm², for the two new faces together.", "The slab's two sides differ, so its energy and stress are their means, and any pair of numbers is in the order of the terminations.", "With a U, the d or f electrons at a face may have several states, and no other was sought.", "The slab is bare and stoichiometric. A learned potential (PET-OMat) chose its cut.", "The remaining notes are on the crystal's structure and ground state.", "In our tests on oxides, the gap in r²SCAN with a U missed measured ones by 0.5 eV on average, and was about as often too wide as too narrow.", "r²SCAN+U can choose the wrong magnetic order, or give one to a crystal that really has none."], "caution": "Some of these results are doubtful; see the notes after them.", "values": {"mean_surface_energy_J_per_m2": null, "ionisation_energy_eV": null, "electron_affinity_eV": null}, "structure": {"cell": {"a": 14.935, "b": 8.477, "c": 5.266, "beta": 90.91}, "sites": [["Ba", "2a", 0, 0, 0], ["Ba", "4c", 0.2066, 0.6417, 0.9925], ["Fe", "2a", 0, 0.4354, 0], ["Fe", "2b", 0, 0.6655, 0.5], ["Ge", "4c", 0.1238, 0.3109, 0.4878], ["Ge", "4c", 0.168, 0.9341, 0.5091], ["O", "4c", 0.055, 0.259, 0.2347], ["O", "4c", 0.0588, 0.5869, 0.2225], ["O", "4c", 0.0866, 0.8173, 0.6517], ["O", "4c", 0.1047, 0.438, 0.737], ["O", "4c", 0.1547, 0.1263, 0.6435], ["O", "4c", 0.1701, 0.9327, 0.1854], ["O", "4c", 0.2286, 0.3714, 0.345]], "relaxed_in": "r²SCAN+U (U = 2.5 eV on Fe)", "starting_structure": "a calculated one from the Materials Project", "slab": {"atoms": 69, "thickness_A": 22.1, "surface_cell": {"a": 5.27, "b": 8.59, "gamma": 90.8}}}, "ground_state": {"method": "r²SCAN+U", "program": "dft", "energy_above_hull_meV_per_atom": 4, "magnetic_order": "ferrimagnetic"}, "notes_on_the_results": {"notes": ["As cut, the slab has an electric field inside, from a polar cut or from charge that passes between its sides, and it wasn't relaxed. Another termination of this face needn't have one. Such a field tilts a slab's levels, and makes its energy depend on its thickness. So its figures are unreliable, and none is given as a value."], "on_the_method": {"known_error": "None applies, since it gives no value."}}, "run_times": {"this_property": ["The learned potential PET-OMat, first guess at the structure, which DFT may not use (23 atoms): 17 s on 4 vCPUs (AMD EPYC).", "The learned potential PET-OMat, screening and relaxations of candidate slabs, 6 runs: from 2.2 min (at most 96 atoms, 1 face) to 10 min (at most 96 atoms, 12 faces) on 16 vCPUs (AMD EPYC), summing to 27 min.", "r²SCAN+U single point, 21 runs (spin-polarised): from 14 s (23 atoms, 36 k-points) to 12 min (69 atoms, 77 k-points, cell with vacuum) on 16 vCPUs (AMD EPYC), summing to 68 min.", "r²SCAN+U single point, 3 runs (spin-polarised, cell with vacuum): from 17 min (115 atoms, 42 k-points) to 29 min (138 atoms, 36 k-points) on 32 vCPUs (AMD EPYC), summing to 65 min.", "r²SCAN+U single point (23 atoms, 32 k-points, spin-polarised): 46 s on 4 vCPUs (AMD EPYC).", "r²SCAN+U relaxation in a fixed cell, 6 runs (spin-polarised, cell with vacuum): from 69 s (46 atoms, 8 k-points, 7 steps) to 5.2 min (138 atoms, 4 k-points, 7 steps) on 16 vCPUs (AMD EPYC), summing to 20 min.", "r²SCAN+U single point with band energies, 3 runs (spin-polarised, cell with vacuum): from 2.2 min (69 atoms, 12 k-points, bands at 22 k-points) to 12 min (138 atoms, 8 k-points, bands at 22 k-points) on 16 vCPUs (AMD EPYC), summing to 22 min.", "r²SCAN+U single point with band energies (23 atoms, 30 k-points, bands at 1 k-point, spin-polarised): 38 s on 4 vCPUs (AMD EPYC).", "HSE06 single point with band energies (23 atoms, 30 k-points, bands at 1 k-point, spin-polarised): 72 s on 16 vCPUs (AMD EPYC).", "HSE06 single point (92 atoms, 3 k-points, spin-polarised, cell with vacuum): 6.9 min on 16 vCPUs (AMD EPYC).", "Together these used 73 vCPU-hours.", "These runs were for 6 cuts of its faces together."]}}